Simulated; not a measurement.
{"material": "amorphous SiO₂/largely crystalline HfO₂ with an oxide layer of 75% P and 25% Zr", "family": "dipole layers between amorphous silica and largely crystalline hafnia", "design": {"dopant": "Zr", "codopant": "P", "share": 75}, "added_cations_1e14_per_cm2": {"P": 5.44, "Zr": 1.81}, "method": "Learned potentials made this structure. NEP89 quenched the two films, and PET-MAD relaxed them, and then, with every mass set to 25 u, melted the middle of the stack at 5000 K, held it at 3200 K for 4.5 ps, cooled it to 1400 K in 9 ps and then to 100 K, and relaxed it. r²SCAN at 500 eV (PAW, Γ point, dipole correction) then relaxed it for up to 12 steps, towards 0.12 eV/Å. Atoms tagged 0 stayed where the potentials put them, and those tagged 2 moved as one body. The undoped stacks' and crystalline oxides' values were calculated beforehand in the DFT code, with the same PAW files. A threshold shift is the vacuum step of a blank, which is the same stack with a layer of HfO₂, less this stack's. In trials with P alone, no chain of bonds joined the silica to the hafnia in 3 of 16 cells. The shift of such a cell is that of two separate faces with the oxide between them, and not of a bonded gate stack.", "check_against_measurements": "This method missed its check: for six elements, differences between mean shifts were 0.32 V off, where 0.25 was allowed and predicting no change gives 0.44. That supports a large change's direction, and not its size. The other quantities are unchecked. No measured shift was compared for P. No measured shift was compared for Zr.", "limits": "There is no silicon channel, gate metal or fixed charge, and the layer was put at the interface by hand. The potentials have no explicit long-range electrostatics. PET-MAD's energies favour large dipoles more than r²SCAN's do, so it probably exaggerates differences between layers. The slab's free faces can set its gap. The melt's height is fixed by an assumed volume for each oxide, which the added thickness mostly repeats.", "note": "This is one small glass. Its step scatters from glass to glass by 0.6 to 1.2 V, depending on the layer, so only the mean of many is a prediction. A state's shares are as the DFT code divides it among the atoms, and another division would give other shares.", "zero_of_the_shifts": "The blank only adds HfO₂ to HfO₂, which should shift nothing, yet its vacuum step lies 0.26 ± 0.05 V from that of the stack with no layer, for an unknown cause. So the zero of these shifts is unsure by about that much, and those from the blank were mostly more negative than the measured ones.", "threshold_shift_of_all_cells_V": {"mean": -0.471, "standard_error": 0.108, "cells": 128, "mean_from_the_stack_with_no_layer": -0.206}, "r2SCAN": {"vacuum_step_hafnia_less_silica_eV": -0.395, "slab_gap_eV": 3.943, "highest_filled_state_shares": {"O": 0.96, "Si": 0.0, "Hf": 0.04, "P": 0.0, "Zr": 0.0}, "lowest_empty_state_shares": {"O": 0.31, "Si": 0.04, "Hf": 0.06, "P": 0.0, "Zr": 0.59}, "threshold_shift_V": -1.427, "largest_force_left_eV_per_angstrom": 0.115, "dopants": {"P": {"effective_coordination_number": 3.71, "oxygen_bond_angstrom": 1.536, "share_of_its_oxygens_on_Si": 0.14, "share_of_its_oxygens_on_Hf": 0.57}, "Zr": {"effective_coordination_number": 4.64, "oxygen_bond_angstrom": 2.051, "share_of_its_oxygens_on_Si": 0.4, "share_of_its_oxygens_on_Hf": 0.6}}, "Si_O_Si_bridges": 44, "oxygens_on_one_Si": 8, "O_O_bonds": 0}, "structure_from_the_learned_potentials": {"cell_angstrom": [10.5, 10.5, 30.0], "elements": "O O Si O O O O O O Si Si Si Si O O Si O Si O O O Si Si O O Si O O Si O O O O Si O Si Si O O Si O O O O O O O O Si O O O Si O O O O Si Si Si Si O Si Si O O O O O Si O O Hf O O Hf O Hf Hf O O O Hf Hf O O Hf O Hf O Hf O O O Hf O Hf O O O O O Hf O O O O O O O O O O O O O O O O Hf O O Hf Hf O O O Hf O O Hf Hf O O O Hf O O Hf Hf O Hf Hf Hf O O O O O O O P O O O O P Zr O O P Zr P O O O P P O O O", "tags": "110010010100100011101110111010101001111001101001011001010110000100111010212121212121211122222212111112212222111211112111111211222211222212212122111111111111111111111111111", "positions_angstrom": [[0.729, 0.736, 12.885], [4.327, 8.583, 9.897], [0.344, 5.976, 6.208], [9.718, 9.804, 5.396], [4.715, 1.981, 10.428], [4.152, 6.838, 7.895], [7.251, 0.693, 5.281], [6.233, 5.863, 10.982], [0.529, 8.757, 7.515], [7.861, 0.364, 11.16], [0.458, 9.596, 8.887], [3.5, 6.407, 6.468], [7.804, 5.787, 10.697], [6.832, 5.11, 6.758], [0.654, 3.058, 7.94], [5.507, 4.121, 6.626], [7.147, 10.474, 9.752], [9.36, 8.458, 11.264], [7.959, 5.472, 9.155], [6.113, 8.684, 7.9], [2.866, 2.46, 8.784], [4.245, 3.101, 9.382], [5.116, 4.883, 11.558], [4.323, 5.068, 6.011], [0.083, 7.926, 12.151], [3.016, 9.035, 10.756], [5.416, 1.898, 14.029], [5.189, 3.599, 8.134], [1.312, 2.043, 8.983], [5.562, 2.706, 5.754], [6.716, 1.087, 12.076], [8.28, 10.356, 7.484], [9.15, 1.393, 11.21], [6.818, 10.139, 8.167], [4.544, 0.043, 5.364], [1.647, 0.054, 14.092], [6.588, 2.388, 13.034], [4.8, 7.094, 15.026], [8.434, 7.2, 10.991], [5.759, 1.071, 5.918], [3.595, 9.379, 7.515], [4.592, 5.784, 12.864], [9.06, 5.096, 14.22], [9.48, 6.137, 7.138], [1.564, 5.419, 18.678], [8.721, 3.647, 7.488], [3.735, 7.748, 5.506], [1.764, 9.194, 9.76], [0.486, 8.895, 5.881], [1.047, 2.157, 10.595], [8.396, 9.559, 11.967], [1.92, 6.02, 6.686], [4.563, 8.34, 8.319], [10.403, 3.248, 12.707], [1.916, 9.595, 5.436], [8.491, 4.663, 11.645], [0.292, 7.362, 5.312], [1.501, 7.679, 12.921], [9.003, 3.995, 13.007], [8.717, 0.44, 6.012], [3.476, 9.358, 5.886], [0.119, 4.393, 5.729], [10.071, 3.192, 6.723], [0.092, 1.828, 11.862], [9.642, 1.796, 6.011], [0.574, 0.648, 8.511], [2.686, 7.856, 11.827], [3.26, 10.406, 11.548], [7.993, 2.867, 13.591], [8.234, 5.179, 7.625], [9.735, 9.154, 9.841], [5.866, 0.78, 7.514], [6.583, 5.879, 23.193], [6.611, 5.823, 21.17], [4.835, 6.992, 22.902], [4.594, 8.288, 16.779], [6.582, 4.506, 24.665], [5.094, 4.494, 20.604], [1.336, 3.215, 24.293], [4.773, 0.255, 19.05], [3.085, 4.506, 24.664], [5.771, 2.011, 17.209], [8.335, 8.465, 24.288], [8.353, 6.868, 20.297], [1.337, 9.72, 22.706], [7.997, 0.646, 18.95], [6.283, 1.595, 19.094], [9.805, 3.199, 21.079], [3.083, 5.879, 23.19], [3.084, 9.756, 24.665], [10.084, 0.632, 23.189], [10.084, 4.508, 24.665], [3.085, 2.065, 24.719], [6.585, 7.315, 24.718], [1.255, 9.45, 20.599], [1.336, 4.47, 22.709], [8.391, 10.065, 20.535], [3.241, 8.308, 20.922], [4.766, 5.612, 19.14], [2.82, 1.671, 16.913], [2.944, 3.212, 12.74], [8.333, 4.47, 22.71], [8.335, 3.215, 24.292], [10.154, 5.958, 21.138], [10.085, 2.067, 24.717], [3.084, 7.314, 24.715], [4.835, 1.744, 22.902], [10.085, 7.318, 24.716], [1.449, 0.024, 18.856], [1.471, 8.031, 19.097], [6.624, 5.522, 14.347], [8.333, 9.72, 22.705], [6.46, 0.409, 21.067], [10.199, 0.32, 21.123], [2.748, 9.079, 16.672], [1.766, 4.81, 16.188], [8.334, 6.994, 22.901], [2.993, 5.418, 21.023], [4.625, 2.729, 19.796], [4.622, 1.257, 15.842], [9.653, 8.475, 20.318], [5.155, 9.975, 15.944], [2.28, 4.395, 14.216], [6.584, 0.629, 23.192], [1.845, 2.859, 19.975], [4.628, 8.219, 18.79], [10.084, 9.758, 24.658], [1.336, 8.465, 24.289], [4.834, 9.717, 22.708], [1.336, 1.746, 22.902], [2.943, 1.426, 19.303], [1.074, 4.498, 20.583], [4.835, 4.468, 22.707], [6.585, 2.065, 24.718], [6.585, 9.756, 24.664], [4.835, 8.463, 24.291], [9.285, 8.83, 16.947], [8.334, 1.746, 22.901], [3.084, 0.629, 23.193], [3.223, 6.872, 19.462], [1.334, 6.995, 22.9], [5.032, 9.344, 20.517], [10.084, 5.88, 23.193], [4.835, 3.214, 24.291], [6.963, 8.451, 20.426], [5.819, 3.571, 12.228], [8.434, 4.812, 19.832], [1.569, 8.935, 13.979], [1.514, 2.672, 14.987], [0.368, 2.246, 17.287], [4.238, 4.625, 14.956], [5.055, 5.776, 14.371], [3.17, 6.579, 17.294], [8.393, 6.834, 15.725], [7.732, 4.41, 16.37], [8.42, 6.881, 18.282], [7.964, 5.39, 15.33], [3.964, 1.598, 12.285], [0.738, 6.985, 16.8], [4.105, 4.458, 10.379], [1.76, 5.933, 17.193], [0.974, 9.014, 17.398], [8.431, 3.822, 20.977], [0.996, 0.389, 15.624], [6.76, 8.199, 16.973], [1.634, 6.188, 13.555], [8.196, 7.782, 17.069], [1.346, 1.856, 16.284], [7.103, 3.053, 20.813], [2.949, 0.384, 21.016], [3.14, 0.675, 14.125]]}, "structure_after_r2SCAN": {"cell_angstrom": [10.5, 10.5, 30.0], "elements": "O O Si O O O O O O Si Si Si Si O O Si O Si O O O Si Si O O Si O O Si O O O O Si O Si Si O O Si O O O O O O O O Si O O O Si O O O O Si Si Si Si O Si Si O O O O O Si O O Hf O O Hf O Hf Hf O O O Hf Hf O O Hf O Hf O Hf O O O Hf O Hf O O O O O Hf O O O O O O O O O O O O O O O O Hf O O Hf Hf O O O Hf O O Hf Hf O O O Hf O O Hf Hf O Hf Hf Hf O O O O O O O P O O O O P Zr O O P Zr P O O O P P O O O", "tags": "110010010100100011101110111010101001111001101001011001010110000100111010212121212121211122222212111112212222111211112111111211222211222212212122111111111111111111111111111", "positions_angstrom": [[0.505, 0.794, 12.726], [4.309, 8.574, 9.896], [0.344, 5.976, 6.208], [9.718, 9.804, 5.396], [4.661, 1.981, 10.39], [4.152, 6.838, 7.895], [7.251, 0.693, 5.281], [6.04, 5.88, 10.801], [0.529, 8.757, 7.515], [7.797, 0.444, 11.123], [0.458, 9.596, 8.887], [3.5, 6.407, 6.468], [7.63, 5.891, 10.634], [6.832, 5.11, 6.758], [0.654, 3.058, 7.94], [5.507, 4.121, 6.626], [7.094, 10.481, 9.739], [9.225, 8.506, 11.173], [7.953, 5.542, 9.127], [6.113, 8.684, 7.9], [2.864, 2.369, 8.696], [4.194, 3.073, 9.324], [4.947, 4.899, 11.426], [4.323, 5.068, 6.011], [-0.048, 7.846, 11.95], [2.98, 9.018, 10.729], [5.213, 1.942, 13.9], [5.189, 3.599, 8.134], [1.307, 2.035, 8.958], [5.562, 2.706, 5.754], [6.633, 1.121, 12.027], [8.28, 10.356, 7.484], [9.025, 1.535, 11.054], [6.818, 10.139, 8.167], [4.544, 0.043, 5.364], [1.379, 0.103, 13.946], [6.42, 2.432, 12.943], [4.505, 7.156, 14.812], [8.147, 7.353, 10.941], [5.759, 1.071, 5.918], [3.595, 9.379, 7.515], [4.368, 5.799, 12.689], [8.814, 5.192, 14.12], [9.48, 6.137, 7.138], [1.109, 5.501, 18.401], [8.721, 3.647, 7.488], [3.735, 7.748, 5.506], [1.737, 9.123, 9.722], [0.486, 8.895, 5.881], [0.995, 2.242, 10.543], [8.408, 9.68, 11.933], [1.92, 6.02, 6.686], [4.563, 8.34, 8.319], [10.231, 3.371, 12.589], [1.916, 9.595, 5.436], [8.304, 4.772, 11.585], [0.292, 7.362, 5.312], [1.334, 7.704, 12.792], [8.807, 4.076, 12.931], [8.717, 0.44, 6.012], [3.476, 9.358, 5.886], [0.119, 4.393, 5.729], [10.071, 3.192, 6.723], [-0.052, 1.95, 11.746], [9.642, 1.796, 6.011], [0.574, 0.648, 8.511], [2.614, 7.871, 11.811], [3.144, 10.429, 11.453], [7.818, 2.932, 13.512], [8.234, 5.179, 7.625], [9.671, 9.178, 9.762], [5.866, 0.78, 7.514], [6.094, 5.925, 22.906], [6.137, 5.855, 20.885], [4.345, 7.038, 22.615], [4.198, 8.363, 16.556], [6.093, 4.552, 24.378], [4.602, 4.547, 20.322], [0.847, 3.261, 24.006], [4.314, 0.318, 18.784], [2.596, 4.552, 24.377], [5.398, 2.143, 17.01], [7.846, 8.511, 24.002], [7.882, 6.923, 20.028], [0.848, 9.766, 22.419], [7.528, 0.684, 18.68], [5.843, 1.659, 18.887], [9.31, 3.262, 20.779], [2.594, 5.925, 22.904], [2.595, 9.802, 24.378], [9.595, 0.678, 22.902], [9.595, 4.554, 24.379], [2.595, 2.111, 24.433], [6.095, 7.361, 24.431], [0.764, 9.512, 20.321], [0.847, 4.516, 22.422], [7.921, 10.107, 20.263], [2.78, 8.358, 20.653], [4.29, 5.663, 18.859], [2.43, 1.738, 16.738], [2.757, 3.239, 12.606], [7.843, 4.516, 22.423], [7.846, 3.261, 24.006], [9.664, 5.997, 20.852], [9.595, 2.113, 24.43], [2.594, 7.361, 24.429], [4.345, 1.79, 22.616], [9.595, 7.364, 24.43], [0.992, 0.078, 18.574], [1.003, 8.087, 18.833], [6.339, 5.546, 14.196], [7.844, 9.766, 22.418], [5.986, 0.468, 20.791], [9.719, 0.381, 20.828], [2.352, 9.139, 16.399], [1.374, 4.853, 15.956], [7.845, 7.04, 22.614], [2.515, 5.474, 20.74], [4.14, 2.786, 19.521], [4.271, 1.357, 15.681], [9.192, 8.526, 20.061], [4.777, 10.079, 15.802], [2.007, 4.424, 14.056], [6.095, 0.675, 22.906], [1.374, 2.922, 19.705], [4.193, 8.268, 18.54], [9.594, 9.804, 24.372], [0.846, 8.511, 24.002], [4.345, 9.763, 22.421], [0.847, 1.793, 22.615], [2.49, 1.491, 19.051], [0.593, 4.551, 20.3], [4.346, 4.514, 22.42], [6.096, 2.111, 24.432], [6.096, 9.802, 24.377], [4.346, 8.509, 24.004], [8.881, 8.97, 16.684], [7.845, 1.792, 22.614], [2.595, 0.675, 22.906], [2.759, 6.933, 19.206], [0.845, 7.041, 22.614], [4.563, 9.406, 20.254], [9.594, 5.926, 22.906], [4.346, 3.26, 24.004], [6.488, 8.5, 20.162], [5.691, 3.627, 12.12], [7.948, 4.876, 19.518], [1.292, 8.994, 13.801], [1.222, 2.699, 14.77], [-0.051, 2.345, 17.011], [3.949, 4.683, 14.801], [4.777, 5.822, 14.206], [2.741, 6.652, 17.02], [8.015, 6.98, 15.478], [7.472, 4.554, 16.262], [8.039, 6.999, 18.018], [7.676, 5.494, 15.184], [3.785, 1.632, 12.204], [0.321, 7.049, 16.493], [3.934, 4.435, 10.264], [1.335, 6.008, 16.927], [0.57, 9.08, 17.128], [7.948, 3.903, 20.678], [0.643, 0.448, 15.423], [6.366, 8.302, 16.736], [1.43, 6.227, 13.435], [7.807, 7.911, 16.821], [0.976, 1.92, 16.076], [6.625, 3.121, 20.513], [2.466, 0.434, 20.743], [2.867, 0.732, 13.986]]}, "run_times": ["melt and quench of 2 cells with the learned potential PET-MAD, 64 runs (171 atoms): 2,041 to 5,690 s each on 4 vCPUs (AMD EPYC, Intel Xeon).", "r²SCAN relaxation, 128 runs (171 atoms): 149 to 889 s each on 16 vCPUs (AMD EPYC, Intel Xeon).", "HSE06 single point, 4 runs (171 atoms): 454 to 640 s each on 16 vCPUs (AMD EPYC, Intel Xeon)."]}